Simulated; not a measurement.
{"formula": "RbPbTaO4", "space_group": "P2_1/m", "property": "band gap", "method": {"name": "HSE06, without phonons or spin–orbit coupling, but for the values that name the coupling", "program": "dft"}, "notes": ["HSE06's band edges were sought on its k-mesh, at points where the ground state's bands lie at or near their edges, and where its own levels pointed to a narrower gap. So a place that symmetry doesn't fix is usually taken from those bands, and is only rough.", "The change that spin–orbit coupling makes to the gap is from HSE06 made self-consistent with it.", "Coordinates of k are in the reciprocal axes of the conventional cell."], "values": {"band_gap_eV": 4.7, "gap_type": "indirect", "valence_top_at": "zone-boundary point k = (0.5, 0, 0)", "conduction_bottom_at": "near k = (0.5, 0.29, −0.5)", "least_direct_gap_eV": 4.75, "least_direct_gap_at": "near k = (0.5, 0.25, 0)", "band_gap_with_spin_orbit_eV": 4.57, "least_direct_gap_with_spin_orbit_eV": 4.61}, "structure": {"cell": {"a": 6.759, "b": 6.305, "c": 8.079, "beta": 115.45}, "sites": [["Rb", "2e", 0.192, 0.25, 0.4637], ["Pb", "2e", 0.333, 0.25, 0.0553], ["Ta", "2e", 0.7834, 0.25, 0.7939], ["O", "2e", 0.937, 0.25, 0.6581], ["O", "2e", 0.9899, 0.25, 0.0389], ["O", "4f", 0.3972, 0.5099, 0.2583]], "relaxed_in": "r²SCAN", "starting_structure": "a calculated one from the Alexandria database"}, "ground_state": {"method": "r²SCAN", "program": "dft", "energy_above_hull_meV_per_atom": 112, "band_gap_eV": 4.03, "band_gap_with_spin_orbit_eV": 3.89, "magnetic_order": "none"}, "notes_on_the_results": {"on_the_method": {"known_error": "In our tests on 35 oxides of early transition metals to which it gave over 4 eV, HSE06's gap was always wider than the measured one, mostly an edge of absorption, by 1.0 eV on average."}}, "run_times": {"this_property": ["HSE06 single point with band energies, 2 runs (14 atoms): 11 s (18 k-points, bands at 4 k-points) and 26 s (3×3×3 k-mesh, bands at 10 k-points) on 16 vCPUs (Intel Xeon).", "HSE06+SOC single point with band energies (14 atoms, 18 k-points, bands at 4 k-points): 37 s on 16 vCPUs (AMD EPYC).", "Together these used 20 vCPU-minutes."]}}